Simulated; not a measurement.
{"formula": "V8Al7", "space_group": "P4_2/mnm", "property": "Bader charges", "method": {"name": "r²SCAN, with Bader's analysis of the density", "program": "our DFT code", "known_error": "In our tests on over 100 crystals, our DFT code's and VASP's mean charges of an element differed by 0.01 e in the median, and by about 0.3 e at most, in perchlorates, where our DFT code's match a calculation with all the electrons."}, "notes": ["Sites are numbered by element in the order of the structure's list, and are given only where an element's atoms differ by 0.05 e or more.", "A Bader charge is not an oxidation state: in a salt it's usually smaller, and in an alloy it also counts how the atoms share the space.", "Our own script averages the atoms' charges, and gives any maximum of the density on a bond between two like atoms of a non-metal or metalloid to those atoms.", "Electrons between the atoms, as in an electride, count as an atom's unless the density has a maximum there.", "The remaining notes are on the crystal's structure and ground state.", "r²SCAN can give a metal moments that are too large, or that the real one lacks, and can choose the wrong order."], "structure": {"cell": {"a": 9.402, "c": 4.874}, "sites": [["V", "8i", 0.1189, 0.4671, 0], ["V", "8j", 0.1822, 0.1822, 0.2476], ["Al", "2a", 0, 0, 0], ["Al", "4f", 0.3923, 0.3923, 0], ["Al", "8i", 0.0647, 0.7314, 0]], "relaxed_in": "r²SCAN", "starting_structure": "a calculated one from the Open Quantum Materials Database"}, "values": {"mean_charges_e": {"V": 0.19, "Al": -0.22}, "charges_of_unlike_sites_e": {"V1": 0.11, "V2": 0.27, "Al1": -1.21, "Al2": 0.07, "Al3": -0.12}, "mean_basin_volumes_Å3": {"V": 13.6, "Al": 15.3}}, "ground_state": {"method": "r²SCAN", "program": "our DFT code", "energy_above_hull_meV_per_atom": 78, "magnetic_order": "antiferromagnetic"}, "run_times": {"this_property": ["Our DFT code, r²SCAN single point with Bader charges (30 atoms, 250 k-points, spin-polarised): 5.0 min on 16 vCPUs (Intel Xeon)."]}}